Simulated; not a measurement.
{"defect": "a vacancy of O", "place": "5.5 Å into the amorphous HfO₂ from interface 2, amorphous In₂O₃ over amorphous HfO₂", "stack": "amorphous HfO₂ on amorphous In₂O₃", "series": ["the O vacancy in a stack of amorphous HfO₂ on amorphous In₂O₃, by its depth at interface 2, amorphous In₂O₃ over amorphous HfO₂"], "model": "The clean cell has 250 atoms and is 11.0 × 11.0 Å in the plane. It repeats 14 Å of amorphous In₂O₃ and 12 Å of amorphous HfO₂, with no vacuum. The periodic stack has 14 Å of amorphous In₂O₃ and 12 Å of amorphous HfO₂, with two abrupt interfaces and no hydrogen. Both glasses were melted and quenched together, with walls to keep their cations from mixing, on the learned potential NEP89, and then annealed on the learned potential PET-MAD, while a restraint kept the layers from polarising along the normal. This one was chosen from 8 that r²SCAN relaxed, by their energies, gaps, built-in fields and odd coordinations. r²SCAN aged it by keeping whichever of 420 local disturbances lowered it without ordering the glass further, and relaxed its atoms and its period at a fixed area. It is one model of many possible local structures.", "method": "Plane-wave PAW DFT in our DFT code, with waves that fade out about a cutoff of 510 eV and end at 561, the one k-point (¼, ¼, ¼) and 0.01 eV of Gaussian smearing. The meta-GGA r²SCAN and the screened hybrid HSE06 each relaxed all the atoms, at a fixed lattice. The learned potential PET-MAD, which knows no charge, relaxed 40 starts near this site and proposed 9 forms. Rough neutral single points, and then the relaxed states' orbitals, suggested which charges could be stable with the Fermi level between about -0.2 and 3.6 eV on HSE06's scale below. No charge past ±4 was tried, nor past ±2 in a cell that differs from the clean one only by an O atom or an added H. r²SCAN relaxed the likeliest forms, and some that were built by rule, with the charge +2, +1 or 0. In each charge that it held, it also relaxed any new form among the lowest two that another learned potential found from those forms and 32 or more distortions. That search had two rounds, whose starts and forms are counted together, repeats included. The second had more and other distortions, and handed up to twice as many forms to r²SCAN. HSE06 relaxed the lowest of them and further starts, with the charge +2 or 0. Each charge's lowest state was then solved again, in every functional, with a free spin and a search for lower electronic states. A charge counts only if it stays at the defect. Its periodic images are removed by this study's own solution of Komsa and Pasquarello's model, with a Gaussian charge and a fitted dipole between layers of calculated permittivity, lined up at the far atoms. As a check, HSE06 relaxed each state again in a cell of twice the area, without that search. A layer's band edges are calculated apart, in the same functional on a k-mesh, and lined up by the potential at its inner atoms. They are the bulk material's, and lack a thin layer's confinement, though a monolayer's are those of the lone sheet. A crystal's have r²SCAN's shift from spin–orbit coupling, which nothing else has, and a glass's lie in the tails of its bands. No energy has vibrations or temperature.", "known_errors": "Against 10 measured levels of dangling bonds at Si and SiC under SiO₂, HSE06 was 0.58 eV off on average (28% of the gap). That failed our check, as it did no better between like cases than predicting no change. On Si its +1/0 levels were on average 0.31 eV too low (28%), and its 0/−1 levels 0.13 eV too high (12%). On SiC those of a C adatom over a second-layer C, which may not be the measured centre, were 2.01 eV too high (62%). Against 46 measured levels of main-group defects in bulk crystals, placed in the middle of such stacks' channels, HSE06 gave a value for 43, and was 0.13 eV off on average (7% of the gap). That missed our marks, but beat predicting no change between like cases. Against 24 measured levels of transition metals placed likewise, HSE06 was 0.18 eV off on average (13% of the gap). That passed our check. Against 9 measured levels in insulators, which are less surely assigned, HSE06 gave a value for 7, and was 0.54 eV off on average (8% of the insulator's calculated gap), mostly too low. That missed our marks, but beat predicting no change between like cases. Against 36 measured valence offsets at insulators, HSE06 was 0.73 eV off on average (36% of their size), mostly too low. That missed our marks, but beat predicting no change between like cases. HSE06's isotropic hyperfine couplings were a median of 22% from 9 measured ones. That missed our marks, but beat predicting no change between like cases. A 4×4 k-mesh moved r²SCAN's formation energies of seven defects by up to 0.03 eV (about 1%) in a stack on Si that is 12 Å wide, and a Si vacancy's by 0.18 eV (about 5%) in one of 11 Å. The search for forms had one round unless the method says two, and it can miss a lower one, above all in a glass. After one round, a harder search put some charge over 0.1 eV lower in r²SCAN in 18 of 70 random defects, by 0.55 eV on average (19% of those formation energies) and up to 1.3. After two, a third round did so in 8 of 50 others, by 0.47 eV on average (23% of those formation energies) and up to 1.0. A state with fewer than two unpaired electrons had our DFT code's light search for lower electronic states, and its standard one lowered none of 180 such states. In 139 defects, VASP's r²SCAN levels on the same structures differed by 0.02 eV on average (0.8% of the first layer's HSE06 gap).", "notes": ["No vacancy was annealed. An ionic glass can close up around an ionised one, so charge +2 may reach lower forms, which would raise its levels. In two bulk cells of amorphous IGZO, anneals gained 0.5 to 0.9 eV, though much of that may have been the glass's own ageing.", "None of the other charges that were tried gave HSE06 a deep level in that range. This cell can't show a shallow level.", "The defect may have further levels in its own layer's wider gap, since a charge whose orbital lies in the bands of amorphous In₂O₃ can't be kept on it here.", "In the cell of twice the area, the stack rearranged far from the defect in charge +2, so that gives no check."], "conventions": "Edges, levels and orbitals count from each functional's own valence edge of amorphous In₂O₃, where that layer comes nearest to the defect. A formation energy has the Fermi level there, and exchanges atoms with O₂ molecules. Atoms keep their numbers in the clean stack. The near atoms' places count from the defect's centre, with z across the layers. Each is at its periodic image nearest that, so a bond may cross the cell's edge. An IAO charge is an atom's charge in our DFT code's intrinsic atomic orbitals.", "the_site_in_the_clean_stack_in_HSE06": {"atoms": [{"atom": "O187", "bonds_angstrom": ["Hf 2.026", "Hf 2.216", "Hf 2.304", "Hf 2.424"], "bond_angles_degrees": [92.2, 101.0, 102.5, 104.8, 117.5, 131.1], "iao_charge": -0.78}], "distances_between_its_neighbours_angstrom": [3.41, 3.43, 3.53, 3.58, 3.81, 3.86]}, "band_edges_eV": {"HSE06": {"amorphous In₂O₃": {"valence": 0.0, "conduction": 2.04}, "amorphous HfO₂": {"valence": -0.04, "conduction": 5.52}}, "HISS": {"amorphous In₂O₃": {"valence": 0.0, "conduction": 2.96}, "amorphous HfO₂": {"valence": -0.06, "conduction": 6.3}}, "TASK": {"amorphous In₂O₃": {"valence": 0.0, "conduction": 2.02}, "amorphous HfO₂": {"valence": -0.02, "conduction": 5.29}}, "r²SCAN": {"amorphous In₂O₃": {"valence": 0.0, "conduction": 1.12}, "amorphous HfO₂": {"valence": 0.0, "conduction": 4.45}}}, "lowest held charges as the Fermi level rises through the gap of amorphous In₂O₃": {"HSE06": ["+2"], "HISS": ["+2"], "TASK": ["+2"], "r²SCAN": ["+2"]}, "charge_states": [{"charge": "+2", "formation_energy_eV": {"HSE06": -2.16, "HISS": -3.06, "r²SCAN": -0.37}, "in_HSE06": {"net_spin_moment_mu_B": 0, "atoms": [{"atom": "Hf162", "bonds_angstrom": {"O214": 1.967, "O232": 2.028, "O219": 2.054, "O210": 2.189, "O172": 2.2, "O193": 2.204}, "iao_charge": 1.55, "iao_charge_in_the_clean_stack": 1.55}, {"atom": "Hf132", "bonds_angstrom": {"O171": 1.969, "O218": 2.063, "O207": 2.118, "O95": 2.135, "O119": 2.15, "O238": 2.211}, "iao_charge": 1.58, "iao_charge_in_the_clean_stack": 1.6}, {"atom": "Hf157", "bonds_angstrom": {"O178": 2.008, "O105": 2.062, "O119": 2.079, "O229": 2.106, "O181": 2.149, "O230": 2.153}, "iao_charge": 1.51, "iao_charge_in_the_clean_stack": 1.53}, {"atom": "Hf135", "bonds_angstrom": {"O118": 1.946, "O199": 2.065, "O178": 2.106, "O198": 2.109, "O238": 2.161, "O221": 2.199}, "iao_charge": 1.54, "iao_charge_in_the_clean_stack": 1.54}, {"atom": "In8", "bonds_angstrom": {"O57": 2.08, "O79": 2.13, "O112": 2.172, "O96": 2.278, "O64": 2.352, "O115": 2.476}, "iao_charge": 1.23, "iao_charge_in_the_clean_stack": 1.21}, {"atom": "O239", "bonds_angstrom": {"In11": 2.046, "In5": 2.14, "In44": 2.142}, "bond_angles_degrees": [94.9, 119.8, 123.1], "iao_charge": -0.84, "iao_charge_in_the_clean_stack": -0.82}, {"atom": "In46", "bonds_angstrom": {"O120": 2.049, "O97": 2.061, "O226": 2.109, "O57": 2.109, "O64": 2.111}, "iao_charge": 1.24, "iao_charge_in_the_clean_stack": 1.23}, {"atom": "O225", "bonds_angstrom": {"In21": 2.127, "In17": 2.187, "In38": 2.332, "In1": 2.336}, "bond_angles_degrees": [86.4, 86.7, 93.4, 111.2, 123.8, 158.0], "iao_charge": -0.82, "iao_charge_in_the_clean_stack": -0.82}], "distances_across_the_defect_angstrom": {"Hf157–Hf135": 3.67, "Hf132–Hf135": 3.85, "Hf132–Hf157": 3.87, "Hf162–Hf157": 4.54, "Hf162–Hf132": 4.82, "Hf162–Hf135": 4.88}, "new_bonds_angstrom": {"In8–O64": 2.35, "In17–O57": 2.46, "In38–O225": 2.33, "Hf162–O172": 2.2, "Hf162–O219": 2.05}, "broken_bonds_angstrom": {"In8–O239": 3.11, "In46–O225": 3.36, "O105–Hf162": 2.92, "Hf131–O171": 3.07}, "largest_move_of_a_host_atom_angstrom": {"within 5 Å": 1.09, "beyond": 0.68}, "included_correction_for_periodic_images_eV": 0.07, "near_atoms_angstrom": {"O119": [1.25, -1.72, -0.74], "Hf132": [-0.74, -1.54, -1.53], "O171": [-1.79, 0.13, -1.44], "O105": [1.65, 1.03, 1.31], "Hf157": [2.16, -0.94, 0.96], "O238": [-1.65, -1.92, 0.45], "Hf135": [-1.3, -0.7, 2.19], "O178": [0.58, -1.64, 1.99], "O232": [0.74, 1.85, -2.09], "O198": [-2.54, 0.74, 1.29], "Hf162": [0.44, 3.01, -0.46], "O210": [-1.54, 2.44, -1.19], "O214": [-0.55, 2.88, 1.23], "O207": [0.01, -0.46, -3.19], "O199": [-0.7, 1.04, 3.13], "Hf163": [-1.07, 1.47, -3.1], "Hf133": [-3.32, 1.25, -0.6], "O229": [3.62, 0.07, -0.17], "O193": [2.61, 2.81, -0.8], "O95": [-0.4, -3.64, -1.72], "O218": [-2.14, -2.2, -2.89], "O230": [3.54, -2.46, 0.32], "O221": [-0.58, -1.36, 4.16], "O118": [-2.94, -1.14, 3.13], "O181": [3.13, -1.48, 2.8], "O219": [-0.5, 4.69, -1.19], "O172": [1.57, 4.66, 0.47], "In38": [-0.72, 0.75, -7.77], "O225": [-1.72, 2.55, -8.86], "In17": [-3.41, 3.68, -8.05], "In21": [0.06, 3.72, -8.84], "In5": [1.84, -0.88, -9.8], "In1": [-3.29, 1.01, -9.64], "O112": [4.25, 2.6, -9.53], "In44": [2.39, 2.69, -10.6], "O120": [-3.07, 5.38, -9.4], "O239": [2.77, 0.62, -11.01], "O57": [-3.98, 2.86, -10.3], "O115": [-5.29, 0.2, -10.19], "In46": [-3.06, 4.5, -11.25], "In8": [5.33, 2.33, -11.4], "In11": [2.3, -0.27, -12.79], "O96": [3.53, 3.47, -12.19], "O97": [-2.16, 3.31, -12.68], "O226": [-2.14, -5.0, -12.41], "O64": [-4.85, 4.32, -12.35], "O79": [-4.98, 1.48, 13.01]}}, "higher_forms_without_the_electronic_search": {"r²SCAN": [{"eV_higher": 0.03, "net_spin_moment_mu_B": 0, "new_bonds_angstrom": {"In38–O225": 2.49, "Hf162–O172": 2.21, "Hf162–O219": 2.07}, "broken_bonds_angstrom": {"In46–O225": 3.21, "Hf131–O171": 3.07}}, {"eV_higher": 0.06, "net_spin_moment_mu_B": 0, "new_bonds_angstrom": {"Hf162–O172": 2.19, "Hf162–O219": 2.07}, "broken_bonds_angstrom": {"O105–Hf162": 2.84, "Hf131–O171": 3.05}}]}}], "to_add_to_HSE06's_formation_energies_eV": {"with O from amorphous HfO₂ that is in equilibrium with the element Hf": -5.2}, "charges_tried_and_not_held": {"HSE06": {"0": "an electron lay in the stack's own empty states, wholly or in part"}, "r²SCAN": {"+1": "an electron lay in the stack's own empty states, wholly or in part", "0": "an electron lay in the stack's own empty states, wholly or in part"}}, "agreement_of_the_functionals": {"formation_energies_of_one_sign": "1 of 1"}, "run_times": ["r²SCAN relaxation in our DFT code, 7 runs (249 to 250 atoms): 114 to 1,284 s each on 16 vCPUs (AMD EPYC, AMD EPYC 9755, Intel Xeon, Intel Xeon 6975P-C).", "search of the defect's forms with the learned potential PET-MAD, 2 runs (249 atoms): 258 to 306 s each on 16 vCPUs (Intel Xeon).", "r²SCAN single point with a search for lower states in our DFT code, 2 runs (249 to 250 atoms): 163 to 425 s each on 32 vCPUs (AMD EPYC, AMD EPYC 9755).", "r²SCAN rough single points on the proposed forms in our DFT code, 3 runs (249 atoms): 85 to 287 s each on 16 vCPUs (Intel Xeon, Intel Xeon 6975P-C, Intel Xeon Platinum 8488C).", "relaxations with a learned potential, and not DFT, 2 runs (249 atoms): 7 to 17 s each on one shared H100.", "r²SCAN relaxation in our DFT code, 3 runs (249 to 250 atoms): 16 to 33 s each on one H100.", "HSE06 relaxation in our DFT code (250 atoms): 29 s on one H200.", "HSE06 single point with a search for lower states in our DFT code (250 atoms): 55 s on one H200.", "HSE06 relaxation in our DFT code, 3 runs (249 to 499 atoms): 30 to 151 s each on one H100.", "HSE06 single point with a search for lower states in our DFT code (249 atoms): 66 s on one H100.", "HISS single point with a search for lower states in our DFT code (249 atoms): 78 s on one H100.", "HISS single point with a search for lower states in our DFT code (250 atoms): 83 s on one H200.", "TASK single point with a search for lower states in our DFT code (249 atoms): 18 s on one H100.", "TASK single point with a search for lower states in our DFT code (250 atoms): 154 s on 32 vCPUs (AMD EPYC).", "HSE06 relaxation in our DFT code (500 atoms): 877 s on 60 vCPUs (Intel Xeon)."]}